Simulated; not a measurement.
{"series": "Responses to fields and strains: ZrO2 with 4 Ce on cation sites, in a cell of 32 formula units, as a (111) film", "what_changes": "the strain", "about": "These values are gathered from the members' own records, and the series may have further members that aren't given here. A pair of members is compared in the methods that have both. The methods disagree on it if two put it in opposite orders, each by more than any stated margin, and it's otherwise too close to tell if one is within that margin. Signs are counted likewise. A percentage is null where the mean size is within the margin. Agreement between methods doesn't show that they're right.", "quantities": [{"quantity": "the polar phase's static permittivity normal to the film", "methods_and_checks": ["DFT, for one domain at 0 K, from structures that the learned potential PET-MAD proposed. Each functional has its own relaxations. Against measurements, the static permittivity of stress-free cells in r²SCAN+rVV10 had errors of −31 to +145% (8 values) in HfO2 and its alloys and −11 to +27% (6 values) in ZrO2 and its alloys."], "members": [{"member": "-2%", "r²SCAN+rVV10": 28.4, "r²SCAN": 29.5, "PBEsol": 30.1, "LDA": 28.7}, {"member": "0%", "r²SCAN+rVV10": 27.9, "r²SCAN": 28.8, "PBEsol": 29.4, "LDA": 27.6}, {"member": "2%", "r²SCAN+rVV10": 29.6, "r²SCAN": 30.8, "PBEsol": 31.2, "LDA": 29.3}], "agreement": {"margin": 0.3, "all methods": {"on_each_member's_sign": {"agree": 3, "disagree": 0}, "on_each_pair's_order": {"agree": 3, "disagree": 0}}, "r²SCAN against r²SCAN+rVV10": {"on_each_member's_sign": {"agree": 3, "disagree": 0}, "on_each_pair's_order": {"agree": 3, "disagree": 0}, "mean_difference": 1.07, "mean_absolute_difference_as_percent_of_the_mean_size": 3.7, "mean_absolute_difference_in_changes_between_members_as_percent_of_their_mean_size": 17.6}, "PBEsol against r²SCAN+rVV10": {"on_each_member's_sign": {"agree": 3, "disagree": 0}, "on_each_pair's_order": {"agree": 3, "disagree": 0}, "mean_difference": 1.6, "mean_absolute_difference_as_percent_of_the_mean_size": 5.6, "mean_absolute_difference_in_changes_between_members_as_percent_of_their_mean_size": 11.8}, "LDA against r²SCAN+rVV10": {"on_each_member's_sign": {"agree": 3, "disagree": 0}, "on_each_pair's_order": {"agree": 3, "disagree": 0}, "mean_difference": -0.1, "mean_absolute_difference_as_percent_of_the_mean_size": 1.0, "mean_absolute_difference_in_changes_between_members_as_percent_of_their_mean_size": 35.3}}}, {"quantity": "the polar phase's e33, in C/m²", "methods_and_checks": ["DFT, for one domain at 0 K, from structures that the learned potential PET-MAD proposed. Each functional has its own relaxations. Signs are for an axis along the polarisation, as counted from the fluorite structure. This quantity wasn't checked against measurements in HfO2 or ZrO2."], "members": [{"member": "-2%", "r²SCAN+rVV10": -2.42, "r²SCAN": -2.05, "PBEsol": -2.25, "LDA": -2.88}, {"member": "0%", "r²SCAN+rVV10": -1.75, "r²SCAN": -1.51, "PBEsol": -1.58, "LDA": -1.79}, {"member": "2%", "r²SCAN+rVV10": -1.65, "r²SCAN": -1.6, "PBEsol": -1.48, "LDA": -1.49}], "agreement": {"margin": 0.015, "all methods": {"on_each_member's_sign": {"agree": 3, "disagree": 0}, "on_each_pair's_order": {"agree": 2, "disagree": 1}}, "r²SCAN against r²SCAN+rVV10": {"on_each_member's_sign": {"agree": 3, "disagree": 0}, "on_each_pair's_order": {"agree": 2, "disagree": 1}, "mean_difference": 0.22, "mean_absolute_difference_as_percent_of_the_mean_size": 11.3, "mean_absolute_difference_in_changes_between_members_as_percent_of_their_mean_size": 41.6}, "PBEsol against r²SCAN+rVV10": {"on_each_member's_sign": {"agree": 3, "disagree": 0}, "on_each_pair's_order": {"agree": 3, "disagree": 0}, "mean_difference": 0.17, "mean_absolute_difference_as_percent_of_the_mean_size": 8.8, "mean_absolute_difference_in_changes_between_members_as_percent_of_their_mean_size": 0.0}, "LDA against r²SCAN+rVV10": {"on_each_member's_sign": {"agree": 3, "disagree": 0}, "on_each_pair's_order": {"agree": 3, "disagree": 0}, "mean_difference": -0.113, "mean_absolute_difference_as_percent_of_the_mean_size": 11.3, "mean_absolute_difference_in_changes_between_members_as_percent_of_their_mean_size": 80.5}}}, {"quantity": "the polar phase's d33 with its plane clamped, in pm/V", "methods_and_checks": ["DFT, for one domain at 0 K, from structures that the learned potential PET-MAD proposed. Each functional has its own relaxations. Signs are for an axis along the polarisation, as counted from the fluorite structure. This quantity wasn't checked against measurements in HfO2 or ZrO2."], "members": [{"member": "-2%", "r²SCAN+rVV10": -4.89, "r²SCAN": -5.51, "PBEsol": -4.74, "LDA": -4.54}, {"member": "0%", "r²SCAN+rVV10": -2.63, "r²SCAN": -2.92, "PBEsol": -2.28, "LDA": -1.75}, {"member": "2%", "r²SCAN+rVV10": -0.86, "r²SCAN": -1.03, "PBEsol": -0.29, "LDA": 0.42}], "agreement": {"margin": 0.05, "all methods": {"on_each_member's_sign": {"agree": 2, "disagree": 1}, "on_each_pair's_order": {"agree": 3, "disagree": 0}}, "r²SCAN against r²SCAN+rVV10": {"on_each_member's_sign": {"agree": 3, "disagree": 0}, "on_each_pair's_order": {"agree": 3, "disagree": 0}, "mean_difference": -0.36, "mean_absolute_difference_as_percent_of_the_mean_size": 12.9, "mean_absolute_difference_in_changes_between_members_as_percent_of_their_mean_size": 11.2}, "PBEsol against r²SCAN+rVV10": {"on_each_member's_sign": {"agree": 3, "disagree": 0}, "on_each_pair's_order": {"agree": 3, "disagree": 0}, "mean_difference": 0.357, "mean_absolute_difference_as_percent_of_the_mean_size": 12.8, "mean_absolute_difference_in_changes_between_members_as_percent_of_their_mean_size": 10.4}, "LDA against r²SCAN+rVV10": {"on_each_member's_sign": {"agree": 2, "disagree": 1}, "on_each_pair's_order": {"agree": 3, "disagree": 0}, "mean_difference": 0.837, "mean_absolute_difference_as_percent_of_the_mean_size": 30.0, "mean_absolute_difference_in_changes_between_members_as_percent_of_their_mean_size": 23.1}}}, {"quantity": "the tetragonal phase's static permittivity normal to the film, with its fourfold axis at about 55° to the film's normal", "methods_and_checks": ["DFT, for one domain at 0 K, from structures that the learned potential PET-MAD proposed. Each functional has its own relaxations. Against measurements, the static permittivity of stress-free cells in r²SCAN+rVV10 had errors of −31 to +145% (8 values) in HfO2 and its alloys and −11 to +27% (6 values) in ZrO2 and its alloys."], "members": [{"member": "-2%", "r²SCAN+rVV10": 59.5, "r²SCAN": 64.5, "PBEsol": 62.8, "LDA": 44.5}, {"member": "0%", "r²SCAN+rVV10": 47.0, "r²SCAN": 54.8, "PBEsol": 48.4, "LDA": 38.1}, {"member": "2%", "note": "In r²SCAN+rVV10, r²SCAN and PBEsol the tetragonal cell has distorted with the cell's own period, and only 36 to 61% of the Hf and Zr that could have eight bonds keep them. That can halve its permittivity. The other methods are in a less distorted form.", "r²SCAN+rVV10": 32.2, "r²SCAN": 32.9, "PBEsol": 31.6, "LDA": 30.5}], "agreement": {"margin": 0.4, "all methods": {"on_each_member's_sign": {"agree": 3, "disagree": 0}, "on_each_pair's_order": {"agree": 3, "disagree": 0}}, "r²SCAN against r²SCAN+rVV10": {"on_each_member's_sign": {"agree": 3, "disagree": 0}, "on_each_pair's_order": {"agree": 3, "disagree": 0}, "mean_difference": 4.5, "mean_absolute_difference_as_percent_of_the_mean_size": 9.7, "mean_absolute_difference_in_changes_between_members_as_percent_of_their_mean_size": 26.0}, "PBEsol against r²SCAN+rVV10": {"on_each_member's_sign": {"agree": 3, "disagree": 0}, "on_each_pair's_order": {"agree": 3, "disagree": 0}, "mean_difference": 1.37, "mean_absolute_difference_as_percent_of_the_mean_size": 3.8, "mean_absolute_difference_in_changes_between_members_as_percent_of_their_mean_size": 14.3}, "LDA against r²SCAN+rVV10": {"on_each_member's_sign": {"agree": 3, "disagree": 0}, "on_each_pair's_order": {"agree": 3, "disagree": 0}, "mean_difference": -8.53, "mean_absolute_difference_as_percent_of_the_mean_size": 18.5, "mean_absolute_difference_in_changes_between_members_as_percent_of_their_mean_size": 48.7}}}]}